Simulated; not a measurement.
{"material": "In₂Se₃-tet on HfS₃", "family": "stacked monolayers of unlike semiconductors", "design": {"first": "HfS3", "second": "In2Se3-tet"}, "what": "The band offsets of one monolayer on another. The barrier for an electron is the second sheet's conduction edge less the first's, and for a hole the first's valence edge less the second's. Where a sheet's two faces are of different elements, the one named last faces the other sheet. A polar sheet's free structure may be given either way up. No sheet's stability was tested. Structures are Cartesian, in Å.", "method": "Each free sheet is relaxed in r²SCAN+rVV10 within its structure type, after a rough relaxation in PBEsol. Its band edges against the vacuum are HSE06's, with r²SCAN's shift by spin–orbit coupling. A slightly strained common cell, relaxed in r²SCAN+rVV10, adds the dipole that joining makes. It stands for a twisted or incommensurate stack, on which the spacing and binding depend. The sheets' mixing of states and screening of each other are left out, as are excitons, and an alloy is one ordered cell. All is in VASP, without spin polarisation.", "check_against_measurements": {"summary": "No barrier for electrons was scored against a measurement in this family. Five between dichalcogenides of Mo, W or Pt were missed by 0.07 eV on average (Baranowski 2017, Li 2021, Catanzaro 2023, Zhao 2024, Zhang 2025). The one that was found for another sheet, from MoS₂ into BN, is converted from two measurements for holes that disagree (Xing 2020, Huberich 2026), and the calculation is 1.3 eV under their mean. The barrier for holes failed its check, mostly through doubtful measurements that it missed by up to 2.8 eV, as from WSe₂ into SnS₂ (Zribi 2019). It was 0.4 to 0.5 eV too small into BN from three dichalcogenides (Ulstrup 2019, Sushko 2020, Magorrian 2022), and 0.4 too large from MoSe₂ into PbI₂ (Xiao 2020). From WS₂ into GaS it is 0.97 eV, against 0.58 for stoichiometric GaS and 0.92 for a sulphur-poor film (Lu 2021). The least change below is a guess from those misses. No binding energy was checked.", "properties": {"barrier for electrons": {"bar": "unchecked", "least_change_taken_as_resolved": "0.6 eV"}}, "failed": {"barrier for holes": "an error in a change of 1.12 eV, against a bar of 0.35 and 1.07 for predicting no change, mostly through three doubtful measurements among nine"}}, "first": {"name": "HfS3", "formula": "HfS3", "structure_type": "chains of trigonal prisms, like ZrSe₃", "edges_against_the_facing_vacuum_eV": {"r2SCAN": {"valence": -6.212, "conduction": -4.74}, "HSE06": {"valence": -6.55, "conduction": -4.603}, "HSE06_with_spin_orbit_shift": {"valence": -6.542, "conduction": -4.604}}, "edges_in_this_cell's_zone": ["0.25 Å⁻¹ from Γ", "Γ"], "gap_eV": 1.937, "least_direct_gap_eV": 1.941, "vacuum_rise_from_far_to_facing_side_eV": 0.0, "before_relaxing": {"symbols": ["Hf", "Hf", "S", "S", "S", "S", "S", "S"], "cell": [[3.627681, 0.0, 0.0], [0.0, 5.182528, 0.0], [0.0, 0.0, 19.890601]], "positions": [[2.720761, 0.718521, 11.319666], [0.90692, 3.279243, 8.570935], [0.90692, 4.841576, 12.849191], [0.90692, 0.702165, 9.474437], [2.720761, 3.295599, 10.416165], [0.90692, 1.742153, 12.890601], [2.720761, 2.255611, 7.0], [2.720761, 4.338716, 7.041411]]}, "relaxed": {"symbols": ["Hf", "Hf", "S", "S", "S", "S", "S", "S"], "cell": [[3.589597, 0.0, 0.0], [0.0, 5.108571, 0.0], [0.0, 0.0, 19.871308]], "positions": [[2.692198, 0.693097, 11.312253], [0.897399, 3.247617, 8.559054], [0.897399, 4.76112, 12.862485], [0.897399, 0.693672, 9.459936], [2.692198, 3.247043, 10.411372], [0.897399, 1.72512, 12.871308], [2.692198, 2.215595, 7.0], [2.692198, 4.288166, 7.008822]]}}, "second": {"name": "In2Se3-tet", "formula": "In2Se3", "structure_type": "the polar α form, whose octahedral In is nearer the other sheet for oct, and whose tetrahedral In for tet", "edges_against_the_facing_vacuum_eV": {"r2SCAN": {"valence": -5.31, "conduction": -4.104}, "HSE06": {"valence": -5.556, "conduction": -3.999}, "HSE06_with_spin_orbit_shift": {"valence": -5.501, "conduction": -3.997}}, "edges_in_this_cell's_zone": ["Γ", "Γ"], "gap_eV": 1.504, "least_direct_gap_eV": 1.504, "vacuum_rise_from_far_to_facing_side_eV": -1.433, "before_relaxing": {"symbols": ["Se", "In", "Se", "In", "Se"], "cell": [[4.0348, 0.0, 0.0], [-2.0174, 3.494239, 0.0], [0.0, 0.0, 20.217328]], "positions": [[0.0, 0.0, 7.0], [0.0, 2.329493, 8.199109], [0.0, 2.329493, 10.819109], [2.0174, 1.164746, 12.018218], [0.0, 0.0, 13.217328]]}, "relaxed": {"symbols": ["Se", "In", "Se", "In", "Se"], "cell": [[4.032916, 0.0, 0.0], [-2.016458, 3.492607, 0.0], [0.0, 0.0, 20.744168]], "positions": [[0.0, 0.0, 7.0], [-0.0, 2.328405, 8.237844], [-0.0, 2.328405, 10.748834], [2.016458, 1.164202, 12.42927], [0.0, 0.0, 13.744168]]}}, "alignment": "type II, with electrons in HfS₃ and holes in In₂Se₃-tet, 0.88 eV apart", "barriers_from_first_into_second_eV": {"electron": 0.627, "hole": -1.06}, "stack": {"principal_strains": [[0.0301, -0.0015], [0.0015, -0.0276]], "spacing_A": 3.449, "rigid_binding_meV_per_A2": 14.02, "rise_of_second_sheet_by_the_dipole_eV": 0.02, "before_relaxing": {"symbols": ["Hf", "Hf", "S", "S", "S", "S", "S", "S", "Hf", "Hf", "S", "S", "S", "S", "S", "S", "Hf", "Hf", "S", "S", "S", "S", "S", "S", "Hf", "Hf", "S", "S", "S", "S", "S", "S", "Hf", "Hf", "S", "S", "S", "S", "S", "S", "Hf", "Hf", "S", "S", "S", "S", "S", "S", "Hf", "Hf", "S", "S", "S", "S", "S", "S", "Hf", "Hf", "S", "S", "S", "S", "S", "S", "Se", "In", "Se", "In", "Se", "Se", "In", "Se", "In", "Se", "Se", "In", "Se", "In", "Se", "Se", "In", "Se", "In", "Se", "Se", "In", "Se", "In", "Se", "Se", "In", "Se", "In", "Se", "Se", "In", "Se", "In", "Se", "Se", "In", "Se", "In", "Se", "Se", "In", "Se", "In", "Se", "Se", "In", "Se", "In", "Se", "Se", "In", "Se", "In", "Se"], "cell": [[10.446073, 0.0, 0.0], [0.389246, 14.44468, 0.0], [0.0, 0.0, 29.954476]], "positions": [[0.927578, 8.125132, 11.312253], [3.587991, 9.930718, 8.559054], [5.135407, 9.930718, 12.862485], [0.976821, 9.930718, 9.459936], [3.538749, 8.125132, 10.411372], [2.031381, 9.930718, 12.871308], [2.48419, 8.125132, 7.0], [4.6032, 8.125132, 7.008822], [6.150614, 8.125132, 11.312253], [8.811028, 9.930718, 8.559054], [10.358443, 9.930718, 12.862485], [6.199858, 9.930718, 9.459936], [8.761785, 8.125132, 10.411372], [7.254417, 9.930718, 12.871308], [7.707226, 8.125132, 7.0], [9.826236, 8.125132, 7.008822], [0.830266, 4.513962, 11.312253], [3.49068, 6.319548, 8.559054], [5.038095, 6.319548, 12.862485], [0.87951, 6.319548, 9.459936], [3.441437, 4.513962, 10.411372], [1.934069, 6.319548, 12.871308], [2.386878, 4.513962, 7.0], [4.505888, 4.513962, 7.008822], [6.053303, 4.513962, 11.312253], [8.713716, 6.319548, 8.559054], [10.261132, 6.319548, 12.862485], [6.102546, 6.319548, 9.459936], [8.664474, 4.513962, 10.411372], [7.157105, 6.319548, 12.871308], [7.609914, 4.513962, 7.0], [9.728925, 4.513962, 7.008822], [0.732955, 0.902792, 11.312253], [3.393368, 2.708378, 8.559054], [4.940784, 2.708378, 12.862485], [0.782198, 2.708378, 9.459936], [3.344126, 0.902792, 10.411372], [1.836758, 2.708378, 12.871308], [2.289567, 0.902792, 7.0], [4.408577, 0.902792, 7.008822], [5.955991, 0.902792, 11.312253], [8.616405, 2.708378, 8.559054], [10.16382, 2.708378, 12.862485], [6.005235, 2.708378, 9.459936], [8.567162, 0.902792, 10.411372], [7.059794, 2.708378, 12.871308], [7.512603, 0.902792, 7.0], [9.631613, 0.902792, 7.008822], [1.024889, 11.736302, 11.312253], [3.685303, 13.541888, 8.559054], [5.232718, 13.541888, 12.862485], [1.074133, 13.541888, 9.459936], [3.63606, 11.736302, 10.411372], [2.128692, 13.541888, 12.871308], [2.581501, 11.736302, 7.0], [4.700511, 11.736302, 7.008822], [6.247926, 11.736302, 11.312253], [8.908339, 13.541888, 8.559054], [10.455755, 13.541888, 12.862485], [6.297169, 13.541888, 9.459936], [8.859097, 11.736302, 10.411372], [7.351728, 13.541888, 12.871308], [7.804538, 11.736302, 7.0], [9.923548, 11.736302, 7.008822], [8.225618, 11.988374, 16.210308], [7.533546, 9.799786, 17.448152], [7.533546, 9.799786, 19.959142], [5.997989, 11.550657, 21.639578], [8.225618, 11.988374, 22.954476], [9.069103, 8.048916, 16.210308], [8.377031, 5.860328, 17.448152], [8.377031, 5.860328, 19.959142], [6.841474, 7.611199, 21.639578], [9.069103, 8.048916, 22.954476], [9.912588, 4.109458, 16.210308], [9.220516, 1.92087, 17.448152], [9.220516, 1.92087, 19.959142], [7.684959, 3.671741, 21.639578], [9.912588, 4.109458, 22.954476], [4.462432, 13.301527, 16.210308], [3.77036, 11.112939, 17.448152], [3.77036, 11.112939, 19.959142], [2.234803, 12.86381, 21.639578], [4.462432, 13.301527, 22.954476], [5.305917, 9.362069, 16.210308], [4.613845, 7.173481, 17.448152], [4.613845, 7.173481, 19.959142], [3.078288, 8.924352, 21.639578], [5.305917, 9.362069, 22.954476], [6.149402, 5.422611, 16.210308], [5.45733, 3.234023, 17.448152], [5.45733, 3.234023, 19.959142], [3.921773, 4.984894, 21.639578], [6.149402, 5.422611, 22.954476], [6.992887, 1.483153, 16.210308], [6.690061, 13.739244, 17.448152], [6.690061, 13.739244, 19.959142], [4.765258, 1.045435, 21.639578], [6.992887, 1.483153, 22.954476], [1.542731, 10.675222, 16.210308], [0.850659, 8.486634, 17.448152], [0.850659, 8.486634, 19.959142], [9.761175, 10.237504, 21.639578], [1.542731, 10.675222, 22.954476], [2.386216, 6.735764, 16.210308], [1.694144, 4.547175, 17.448152], [1.694144, 4.547175, 19.959142], [10.60466, 6.298046, 21.639578], [2.386216, 6.735764, 22.954476], [3.229701, 2.796305, 16.210308], [2.537629, 0.607717, 17.448152], [2.537629, 0.607717, 19.959142], [1.002072, 2.358588, 21.639578], [3.229701, 2.796305, 22.954476], [0.31, 0.17, 16.210308], [10.453247, 12.426092, 17.448152], [10.453247, 12.426092, 19.959142], [8.91769, 14.176963, 21.639578], [0.31, 0.17, 22.954476]]}, "relaxed": {"symbols": ["Hf", "Hf", "S", "S", "S", "S", "S", "S", "Hf", "Hf", "S", "S", "S", "S", "S", "S", "Hf", "Hf", "S", "S", "S", "S", "S", "S", "Hf", "Hf", "S", "S", "S", "S", "S", "S", "Hf", "Hf", "S", "S", "S", "S", "S", "S", "Hf", "Hf", "S", "S", "S", "S", "S", "S", "Hf", "Hf", "S", "S", "S", "S", "S", "S", "Hf", "Hf", "S", "S", "S", "S", "S", "S", "Se", "In", "Se", "In", "Se", "Se", "In", "Se", "In", "Se", "Se", "In", "Se", "In", "Se", "Se", "In", "Se", "In", "Se", "Se", "In", "Se", "In", "Se", "Se", "In", "Se", "In", "Se", "Se", "In", "Se", "In", "Se", "Se", "In", "Se", "In", "Se", "Se", "In", "Se", "In", "Se", "Se", "In", "Se", "In", "Se", "Se", "In", "Se", "In", "Se"], "cell": [[10.446073, 0.0, 0.0], [0.389246, 14.44468, 0.0], [0.0, 0.0, 30.079079]], "positions": [[0.920169, 8.123044, 11.265371], [3.587205, 9.930837, 8.550678], [5.153747, 9.960158, 12.790714], [0.974487, 9.930632, 9.429358], [3.540265, 8.12399, 10.390636], [2.018012, 9.90018, 12.804594], [2.504349, 8.142146, 7.000259], [4.577161, 8.108172, 7.008593], [6.15233, 8.127785, 11.268792], [8.810221, 9.930813, 8.549798], [10.391054, 9.950441, 12.832864], [6.203305, 9.931034, 9.428622], [8.762536, 8.125205, 10.394285], [7.225194, 9.909339, 12.843504], [7.727302, 8.142165, 7.0], [9.800179, 8.10815, 7.008486], [0.82124, 4.509973, 11.266109], [3.490252, 6.319425, 8.550577], [5.064733, 6.343756, 12.827039], [0.876174, 6.31825, 9.428369], [3.44242, 4.512483, 10.392607], [1.919944, 6.292435, 12.786623], [2.407052, 4.530853, 7.000278], [4.479897, 4.497052, 7.008541], [6.049856, 4.518682, 11.270118], [8.713488, 6.319896, 8.550114], [10.292928, 6.335534, 12.836206], [6.102127, 6.320824, 9.430481], [8.664795, 4.514193, 10.392603], [7.13841, 6.305815, 12.821234], [7.629987, 4.530964, 7.000402], [9.702845, 4.496832, 7.008801], [0.734424, 0.897809, 11.27072], [3.392865, 2.70837, 8.550651], [4.974268, 2.724314, 12.831717], [0.78263, 2.70534, 9.430433], [3.345764, 0.90262, 10.393391], [1.810299, 2.691103, 12.82259], [2.30966, 0.919689, 7.000092], [4.382513, 0.885933, 7.008751], [5.961112, 0.906535, 11.267821], [8.615843, 2.708506, 8.550961], [10.183106, 2.711086, 12.815873], [6.003596, 2.710934, 9.431167], [8.569309, 0.901465, 10.392223], [7.04772, 2.705526, 12.809707], [7.532779, 0.919971, 7.000416], [9.605632, 0.885816, 7.008982], [1.027431, 11.733123, 11.27027], [3.684356, 13.542183, 8.55074], [5.256247, 13.56375, 12.794168], [1.075139, 13.540003, 9.431599], [3.638012, 11.736325, 10.391249], [2.104182, 13.521152, 12.839182], [2.601596, 11.75333, 7.000087], [4.674416, 11.719408, 7.008847], [6.257988, 11.7385, 11.266059], [8.907301, 13.5418, 8.550559], [10.477203, 13.550589, 12.814422], [6.299788, 13.543455, 9.429117], [8.861807, 11.734869, 10.393944], [7.328534, 13.532084, 12.834675], [7.824706, 11.753459, 7.000066], [9.897586, 11.719418, 7.008659], [8.214095, 11.988526, 16.253964], [7.560535, 9.78966, 17.534294], [7.527209, 9.803715, 20.042884], [5.989795, 11.555658, 21.739604], [8.237595, 11.983299, 23.075503], [9.05732, 8.054373, 16.248016], [8.397299, 5.858078, 17.530578], [8.367961, 5.863394, 20.040614], [6.83397, 7.614211, 21.738608], [9.079138, 8.043602, 23.078157], [9.902729, 4.120454, 16.258387], [9.236532, 1.919528, 17.529092], [9.211234, 1.926125, 20.039462], [7.675592, 3.675014, 21.742015], [9.925224, 4.103455, 23.075782], [4.445894, 13.303201, 16.275813], [3.788601, 11.105898, 17.540318], [3.762337, 11.113832, 20.047316], [2.226278, 12.868681, 21.739646], [4.47436, 13.297784, 23.07672], [5.297039, 9.359005, 16.281733], [4.633148, 7.160663, 17.542348], [4.606726, 7.176057, 20.048882], [3.070317, 8.927846, 21.744063], [5.319278, 9.356827, 23.077661], [6.137915, 5.420012, 16.27159], [5.473068, 3.224281, 17.538591], [5.450916, 3.235628, 20.046255], [3.913826, 4.989507, 21.742024], [6.161548, 5.417612, 23.079079], [6.977412, 1.481462, 16.265257], [6.708361, 13.726637, 17.533734], [6.68223, 13.742452, 20.042917], [4.755694, 1.051324, 21.742285], [7.005127, 1.476611, 23.077158], [1.528368, 10.690813, 16.275486], [0.8607, 8.48393, 17.536165], [0.839729, 8.49113, 20.044981], [9.752451, 10.24093, 21.738415], [1.553956, 10.671443, 23.076141], [2.375915, 6.747118, 16.279359], [1.711719, 4.537857, 17.53674], [1.684832, 4.550996, 20.045037], [10.59236, 6.303197, 21.740051], [2.396206, 6.730882, 23.076442], [3.220445, 2.801473, 16.26989], [2.552925, 0.60285, 17.538617], [2.527719, 0.611678, 20.046134], [0.994075, 2.361336, 21.737382], [3.240537, 2.792111, 23.077874], [0.300504, 0.182931, 16.266451], [10.462575, 12.424064, 17.53534], [10.443586, 12.431123, 20.043708], [8.908495, 14.181242, 21.735682], [0.32092, 0.16529, 23.075454]]}}, "run_times": ["r²SCAN+rVV10 relaxation of a free sheet in VASP, on 9×6 k-points (8 atoms): 1,474 s on 16 vCPUs (AMD EPYC).", "r²SCAN and HSE06 bands of a free sheet in VASP, on 14×10 k-points (8 atoms): 429 s on 60 vCPUs (Intel Xeon).", "r²SCAN bands of a free sheet with spin–orbit coupling in VASP, on 14×10 k-points (8 atoms): 334 s on 60 vCPUs (AMD EPYC).", "r²SCAN+rVV10 relaxation of a free sheet in VASP, on 8×8 k-points (5 atoms): 721 s on 16 vCPUs (AMD EPYC).", "r²SCAN and HSE06 bands of a free sheet in VASP, on 12×12 k-points (5 atoms): 525 s on 16 vCPUs (Intel Xeon).", "r²SCAN bands of a free sheet with spin–orbit coupling in VASP, on 24×24 k-points (5 atoms): 746 s on 16 vCPUs (AMD EPYC).", "r²SCAN+rVV10 search for the stack's spacing in VASP, on 2×2 k-points (119 atoms): 2,218 s on 60 vCPUs (Intel Xeon).", "r²SCAN+rVV10 relaxation of the stack in VASP, on 2×2 k-points (119 atoms): 5,930 s on 60 vCPUs (AMD EPYC).", "r²SCAN+rVV10 energy and dipole of the stack in VASP, on 2×2 k-points (119 atoms): 1,251 s on 60 vCPUs (Intel Xeon).", "r²SCAN+rVV10 energy and dipole of the stack's lower sheet in VASP, on 2×2 k-points (64 atoms): 1,695 s on 60 vCPUs (AMD EPYC).", "r²SCAN+rVV10 energy and dipole of the stack's upper sheet in VASP, on 2×2 k-points (55 atoms): 1,111 s on 60 vCPUs (AMD EPYC)."]}